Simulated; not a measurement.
{"formula": "Ti10AuSb5", "space_group": "I422", "property": "electric field gradients and quadrupole couplings", "method": {"name": "r²SCAN", "program": "dft", "known_error": "These runs use's own PAW data, which differ from the ground state's."}, "notes": ["The gradients are for atoms at rest. Vzz is the tensor's principal value of largest size. A coupling is the size of eQVzz/h, for the isotope's tabulated quadrupole moment Q (Stone, IAEA, INDC(NDS)-0833, 2021). A site's number counts its element's sites in the structure's order.", "Spin–orbit coupling is left out, which can move the gradients at and beside Au and Sb. In our tests it moved some heavy elements' by next to nothing, and Bi's in Bi₂Se₃ by over half."], "values": {"sites": {"Ti1": {"Vzz_1e21_V_per_m2": -3.37, "asymmetry": 0.11, "isotope": "49Ti", "quadrupole_coupling_size_MHz": 20.1, "highest_NQR_line_MHz": 4.31}, "Ti2": {"Vzz_1e21_V_per_m2": -2.35, "asymmetry": 0.33, "isotope": "49Ti", "quadrupole_coupling_size_MHz": 14.0, "highest_NQR_line_MHz": 2.98}, "Au": {"Vzz_1e21_V_per_m2": 13.5, "asymmetry": 0.0, "Vzz_axis": "along c (towards a neighbouring Sb)", "isotope": "197Au", "quadrupole_coupling_size_MHz": 179, "highest_NQR_line_MHz": 89.3}, "Sb1": {"Vzz_1e21_V_per_m2": 13.6, "asymmetry": 0.0, "isotope": "121Sb", "quadrupole_coupling_size_MHz": 178, "highest_NQR_line_MHz": 53.5}, "Sb2": {"Vzz_1e21_V_per_m2": 13.7, "asymmetry": 0.5, "isotope": "121Sb", "quadrupole_coupling_size_MHz": 180, "highest_NQR_line_MHz": 51.7}}}, "structure": {"cell": {"a": 10.498, "c": 5.317}, "sites": [["Ti", "4c", 0, 0.5, 0], ["Ti", "16k", 0.0768, 0.2262, 0.7479], ["Au", "2a", 0, 0, 0], ["Sb", "2b", 0, 0, 0.5], ["Sb", "8j", 0.3365, 0.8365, 0.25]], "relaxed_in": "r²SCAN", "starting_structure": "a guess, made by putting other elements into another crystal's structure, and relaxing or resizing it with learned potentials"}, "ground_state": {"method": "r²SCAN", "program": "dft", "energy_above_hull_meV_per_atom": 0, "magnetic_order": "none"}, "notes_on_the_results": {"notes": ["By Löwdin's projections in the DFT code, Au's d orbitals hold 9.52 electrons, and dxy + dx²−y² − (dxz + dyz)/2 − dz² is +0.04, with z along the axis of Vzz. These counts move charge from anions to cations, so they compare only between sites with like neighbours, and to about 0.03 electron. A positive imbalance makes Vzz more positive, but uneven p orbitals, which aren't counted, often outweigh it.", "The gradient at Au is less sure than the known error says. Those of linear gold(I) were 11 to 38% too small, and those of square-planar gold(III) up to 1.9 mm/s off, most of all where the measured one is near zero.", "At Ti1, Ti2, Sb1 and Sb2, a coarser mesh of k-points may change the gradient by up to a quarter, or by 0.04 × 10²¹ V/m² where it is small."]}, "run_times": {"this_property": ["r²SCAN single point with electric field gradients (16 atoms, 648 k-points): 2.6 min on 4 vCPUs (Intel Xeon).", "r²SCAN single point with electric field gradients on a coarser k-mesh as a check (16 atoms, 320 k-points): 2.3 min on 4 vCPUs (Intel Xeon).", "r²SCAN single point (16 atoms, 320 k-points): 72 s on 4 vCPUs (AMD EPYC).", "Together these used 24 vCPU-minutes."]}}